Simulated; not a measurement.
{"formula": "La2Ga3Al3", "space_group": "P-6m2", "property": "electric field gradients and quadrupole couplings", "method": {"name": "r²SCAN", "program": "dft", "known_error": "In our tests on 74 crystals, 83 quadrupole couplings of various elements lay typically 10% from the measured ones, and within 25% four times in five, though small ones can be far off."}, "notes": ["The gradients are for atoms at rest. Vzz is the tensor's principal value of largest size. A coupling is the size of eQVzz/h, for the isotope's tabulated quadrupole moment Q (Stone, IAEA, INDC(NDS)-0833, 2021). A site's number counts its element's sites in the structure's order."], "caution": "Some of these results are doubtful; see the notes after them.", "values": {"sites": {"La1": {"Vzz_1e21_V_per_m2": -4.14, "asymmetry": 0.0, "isotope": "139La", "quadrupole_coupling_size_MHz": 20.6, "highest_NQR_line_MHz": 4.42}, "La2": {"Vzz_1e21_V_per_m2": -0.61, "asymmetry": 0.0, "isotope": "139La", "quadrupole_coupling_size_MHz": 3.04, "highest_NQR_line_MHz": 0.652}, "Ga": {"Vzz_1e21_V_per_m2": -1.24, "asymmetry": 0.67, "isotope": "69Ga", "quadrupole_coupling_size_MHz": 5.12, "highest_NQR_line_MHz": 2.74}, "Al": {"Vzz_1e21_V_per_m2": -0.91, "asymmetry": 0.49, "Vzz_axis": "at right angles to c", "isotope": "27Al", "quadrupole_coupling_size_MHz": 3.22, "highest_NQR_line_MHz": 0.926}}}, "structure": {"cell": {"a": 6.718, "c": 4.483}, "sites": [["La", "1a", 0, 0, 0], ["La", "1d", "1/3", "2/3", 0.5], ["Ga", "3j", 0.5296, 0.4704, 0], ["Al", "3k", 0.8027, 0.1973, 0.5]], "relaxed_in": "r²SCAN", "starting_structure": "a calculated one from the Open Quantum Materials Database"}, "ground_state": {"method": "r²SCAN", "program": "dft", "energy_above_hull_meV_per_atom": 43, "magnetic_order": "none"}, "notes_on_the_results": {"notes": ["By Löwdin's projections, Al's p orbital along the axis of Vzz holds 0.73 electrons, and the two across it 0.65 each on average. These counts move charge from anions to cations, so they compare only between sites with like neighbours, and to about 0.03 electron. In our tests an imbalance of under 0.2 electron followed the gradient poorly.", "At La1, La2 and Ga, a coarser mesh of k-points may change the gradient by up to a quarter, or by 0.04 × 10²¹ V/m² where it is small."]}, "run_times": {"this_property": ["r²SCAN single point with electric field gradients (8 atoms, 2,592 k-points): 13 s on 16 vCPUs (AMD EPYC).", "r²SCAN single point with electric field gradients (8 atoms, 1,400 k-points): 27 s on 4 vCPUs (AMD EPYC).", "r²SCAN single point (8 atoms, 704 k-points): 20 s on 4 vCPUs (AMD EPYC).", "Together these used 6.6 vCPU-minutes."]}}